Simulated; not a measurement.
{"formula": "K4BeBi2", "space_group": "R-3m", "property": "electric field gradients and quadrupole couplings", "method": {"name": "r²SCAN+rVV10", "program": "dft", "known_error": "In our tests on 74 crystals, 83 quadrupole couplings of various elements lay typically 10% from the measured ones, and within 25% four times in five, though small ones can be far off."}, "notes": ["The gradients are for atoms at rest. Vzz is the tensor's principal value of largest size. A coupling is the size of eQVzz/h, for the isotope's tabulated quadrupole moment Q (Stone, IAEA, INDC(NDS)-0833, 2021, and for Bi arXiv:2503.19488). A site's number counts its element's sites in the structure's order. The gradients are calculated with harder PAW data than usual, which can change the gradients at elements other than Bi by about a tenth.", "Spin–orbit coupling is left out, which can move the gradients at and beside Bi. In our tests it moved some heavy elements' by next to nothing, and Bi's in Bi₂Se₃ by over half.", "The remaining notes are on the crystal's structure and ground state.", "The ground state's two gaps alone don't show whether spin–orbit coupling has inverted the bands.", "Without spin–orbit coupling, the gap in r²SCAN+rVV10 of a compound of Pb, Bi or Po can be far wider than the real one, as it is in PbTe and Bi₂Te₃.", "With spin–orbit coupling a gap in r²SCAN+rVV10 is usually too narrow, unless the bands are inverted, so it needn't be nearer the real one than the gap without."], "structure": {"cell": {"a": 5.975, "c": 28.169}, "sites": [["K", "6c", 0, 0, 0.2087], ["K", "6c", 0, 0, 0.3718], ["Be", "3a", 0, 0, 0], ["Bi", "6c", 0, 0, 0.0829]], "relaxed_in": "r²SCAN+rVV10", "starting_structure": "a guess, made by putting other elements into another crystal's structure, and relaxing or resizing it with learned potentials"}, "values": {"sites": {"K1": {"Vzz_1e21_V_per_m2": 0.27, "asymmetry": 0.0, "isotope": "39K", "quadrupole_coupling_size_MHz": 0.387, "highest_NQR_line_MHz": 0.194}, "K2": {"Vzz_1e21_V_per_m2": 2.03, "asymmetry": 0.0, "isotope": "39K", "quadrupole_coupling_size_MHz": 2.96, "highest_NQR_line_MHz": 1.48}, "Be": {"Vzz_1e21_V_per_m2": -1.04, "asymmetry": 0.0, "isotope": "9Be", "quadrupole_coupling_size_MHz": 1.33, "highest_NQR_line_MHz": 0.663}, "Bi": {"Vzz_1e21_V_per_m2": -3.44, "asymmetry": 0.0, "Vzz_axis": "along c (towards a neighbouring Be)", "isotope": "209Bi", "quadrupole_coupling_size_MHz": 35.1, "highest_NQR_line_MHz": 5.85}}}, "ground_state": {"method": "r²SCAN+rVV10", "program": "dft", "energy_above_hull_meV_per_atom": 42, "magnetic_order": "none"}, "notes_on_the_results": {"notes": ["By Löwdin's projections, Bi's p orbital along the axis of Vzz holds 1.32 electrons, and the two across it 1.50 each on average. These counts move charge from anions to cations, so they compare only between sites with like neighbours, and to about 0.03 electron. In our tests an imbalance of under 0.2 electron followed the gradient poorly.", "The remaining notes are on the crystal's structure and ground state.", "Another structure of this formula, one built by analogy with a form of K₄ZnBi₂, in space group C222_1, lies 5 meV per atom below the crystal."]}, "run_times": {"this_property": ["r²SCAN+rVV10 single point with electric field gradients (7 atoms, 196 k-points, 800 eV cutoff): 36 s on 4 vCPUs (AMD EPYC).", "r²SCAN+rVV10 single point (7 atoms, 196 k-points): 10 s on 4 vCPUs (AMD EPYC).", "Together these used 3.1 vCPU-minutes."]}}